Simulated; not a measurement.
{"series": "on several surfaces: first SiH(NMe₂)₃ binds at X–H and loses NMe₂ as HNMe₂; and in this step the grafted group's NMe₂ gives a hydrogen to the central atom and leaves", "what_changes": "the surface", "about": "These values are gathered from the members' own records, and the series may have further members that aren't given here. A pair of members is compared in the methods that have both. The methods disagree on it if two put it in opposite orders, each by more than any stated margin, and it's otherwise too close to tell if one is within that margin. Signs are counted likewise. A percentage is null where the mean size is within the margin. Agreement between methods doesn't show that they're right.", "quantities": [{"quantity": "the reaction energy, in eV", "methods_and_checks": ["Plane-wave PAW DFT on slabs in the DFT code, with no zero-point terms. A learned potential proposed the structures, r²SCAN+rVV10 converged them, and any other method is a single point on those. This sort of step hasn't been checked against measurements. Where 17 of our saddles' energies from the gas were set against experiments, mostly for small molecules on silicon and metals, r²SCAN+rVV10 was off by 0.38 eV on average (70% of their mean size), and too low in 16. On the same structures the error was 0.30 eV (55%) in rev-vdW-DF2, 0.28 eV (51%) in RPBE. RPBE has no dispersion term, so can put a state that dispersion binds, as it does a large adsorbed molecule, far too high. The methods' agreement is therefore also counted without it. A value “on a cluster” is a hybrid's on the slab, corrected to the named method on a cluster that is cut from it, and so isn't independent of that hybrid's."], "members": [{"member": "amorphous SiO₂ with 4.1 OH per nm²", "note": "It lies at whichever site of one amorphous patch its own search chose, so a difference from another member can be that of their sites.", "r²SCAN+rVV10": 2.13, "HSE06-D3(BJ)": 2.2, "rev-vdW-DF2": 1.94, "RPBE": 1.3, "ωB97M-V": 2.11}, {"member": "α-cristobalite SiO₂(101) with 4.9 single silanols per nm²", "note": "Its own record lists a doubt.", "r²SCAN+rVV10": 2.1, "HSE06-D3(BJ)": 2.13, "rev-vdW-DF2": 1.9, "RPBE": 1.26, "ωB97M-V": 2.08}], "agreement": {"margin": 0.03, "all methods but RPBE": {"on_each_member's_sign": {"agree": 2, "disagree": 0}, "on_each_pair's_order": {"agree": 0, "disagree": 0, "too_close_to_tell": 1}}, "all methods": {"on_each_member's_sign": {"agree": 2, "disagree": 0}, "on_each_pair's_order": {"agree": 0, "disagree": 0, "too_close_to_tell": 1}}, "HSE06-D3(BJ) against r²SCAN+rVV10": {"on_each_member's_sign": {"agree": 2, "disagree": 0}, "on_each_pair's_order": {"agree": 0, "disagree": 0, "too_close_to_tell": 1}, "mean_difference": 0.05, "mean_absolute_difference_as_percent_of_the_mean_size": 2.4, "mean_absolute_difference_in_changes_between_members_as_percent_of_their_mean_size": null}, "rev-vdW-DF2 against r²SCAN+rVV10": {"on_each_member's_sign": {"agree": 2, "disagree": 0}, "on_each_pair's_order": {"agree": 0, "disagree": 0, "too_close_to_tell": 1}, "mean_difference": -0.195, "mean_absolute_difference_as_percent_of_the_mean_size": 9.2, "mean_absolute_difference_in_changes_between_members_as_percent_of_their_mean_size": null}, "ωB97M-V against r²SCAN+rVV10": {"on_each_member's_sign": {"agree": 2, "disagree": 0}, "on_each_pair's_order": {"agree": 0, "disagree": 0, "too_close_to_tell": 1}, "mean_difference": -0.02, "mean_absolute_difference_as_percent_of_the_mean_size": 0.9, "mean_absolute_difference_in_changes_between_members_as_percent_of_their_mean_size": null}, "RPBE against r²SCAN+rVV10": {"on_each_member's_sign": {"agree": 2, "disagree": 0}, "on_each_pair's_order": {"agree": 0, "disagree": 0, "too_close_to_tell": 1}, "mean_difference": -0.835, "mean_absolute_difference_as_percent_of_the_mean_size": 39.5, "mean_absolute_difference_in_changes_between_members_as_percent_of_their_mean_size": null}}}]}